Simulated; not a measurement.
{"formula": "SnGeO4", "space_group": "Cmmm", "property": "point defect", "of": {"defect": "Al on Ge's site"}, "method": {"name": "r²SCAN supercell at one k-point, searched from several starting structures in PBEsol, relaxed in VASP, given its energies by single points in our DFT code, corrected for its size, and set against HSE06's band edges", "program": "VASP 6.6.1 for the supercells' structures, with our DFT code for their energies, our DFT code for the band edges and the permittivity, and pydefect 0.10.1 for the correction", "known_error": "Twenty-four acceptors' levels were 0.26 eV from measured ones on average, and mostly too deep, and localised holes were up to 0.8 eV too deep; formation energies were 0.5 eV off for Schottky and Frenkel pairs, nearly all in halides, and a like calculation of neutral oxygen vacancies was 0.8 eV off. All those tests but the oxygen vacancies' had VASP's energies for the supercells, and not our DFT code's. The cells weren't relaxed again in our DFT code, which would usually change the energies only slightly. A capture's relaxation and emission peak are more sensitive to that."}, "notes": ["Charges from +1 to −1 were calculated, in a supercell of 78 atoms whose images lie 9.7 Å apart. There, at one mean-value k-point, away from Γ, VASP relaxed seven defect structures with PBEsol, and then, with r²SCAN, the best at each charge that the defect held. A relaxation stops, often at its first step in the second functional, once it is predicted to gain under 4 meV more in the first or 8 meV in the second, and that gain is counted. One that runs out of steps may have up to 50 meV left. The size correction (after Kumagai and Oba) uses a static permittivity of 11.7 to 13.8 by axis.", "The remaining notes are on the crystal's structure and ground state.", "The gap of an oxide of Zn, Cd, In or tetravalent Sn in r²SCAN is often half the real one."], "caution": "Some of these results are doubtful; see the notes after them.", "values": {"host_band_gap_eV": 2.97, "stable_charges": [0, -1], "further_charges_may_be_stable": true, "transition_levels": [{"charges": "0/-1", "above_valence_band_eV": 0.91, "below_conduction_band_eV": 2.06, "kind": "hole localised at the defect"}], "formation_energy_with_fermi_level_at_valence_band_top_eV": {"+1": null, "0": 1.58, "-1": 2.49}, "formation_energy_with_fermi_level_in_mid_gap_eV": 1.01, "growth_for_these_energies": {"favours_the_defect": "most", "chemical_potentials_from_elements_at_0_K_eV": {"Al": -6.67, "Ge": -3.25}, "in_equilibrium_with": ["the phases into which the crystal would decompose, in its place", "O₂ gas at 1000 K and 1 bar", "solid SnO₂ from the Materials Project", "solid Al₂GeO₅ (structure by analogy)"]}, "unpaired_electrons": {"0": 1, "-1": 0}, "capture_of_a_carrier": {"charge_before": 0, "captures": "electron", "zero_phonon_line_eV": 2.06, "relaxation_energy_eV": 1.15, "mean_phonon_energy_meV": 57, "huang_rhys_factor": 20.1, "classical_barrier_to_nonradiative_capture_eV": 0.18, "emission_peak_if_radiative_eV": 0.92, "emission_width_at_300_K_eV": 0.67}}, "structure": {"cell": {"a": 6.428, "b": 6.545, "c": 3.043}, "sites": [["Sn", "2a", 0, 0, 0], ["Ge", "2c", 0.5, 0, 0.5], ["O", "4h", 0.2084, 0, 0.5], ["O", "4i", 0, 0.3166, 0]], "relaxed_in": "r²SCAN", "starting_structure": "a calculated one from the Open Quantum Materials Database"}, "ground_state": {"method": "r²SCAN", "program": "our DFT code", "energy_above_hull_meV_per_atom": 51, "magnetic_order": "none"}, "notes_on_the_results": {"notes": ["Aligned by the mean electrostatic potential, HSE06's valence-band top lies 0.91 eV below r²SCAN's, and its conduction-band bottom 0.23 eV above r²SCAN's, whose gap is 1.82 eV with the supercell's settings. These values leave out spin–orbit coupling, which hardly changes the ground state's gap. Unless it is said below, a deep level stays put while those edges move, so its depth changes by that edge's shift.", "The formation energies and levels are from single points in our DFT code with r²SCAN, at the same k-point, on the structures that VASP relaxed: the perfect cell's and the defect's at charges of +1, 0 and −1, and also as the trapped hole distorts it. The elements' energies are our DFT code's too, as the chemical potentials are. The structures, the spins, the orbitals that decide which states count and the relaxation that follows a capture are VASP's. So are r²SCAN's own gap and band edges above, and the energy by which the perfect crystal traps a carrier, which therefore compares only roughly with the energies here.", "At the level (0/−1) the hole is localised on a single O (one with 1 Al, 1 Ge and 1 Sn neighbours). Its energy is taken from the orbital that it empties, in the distorted cell with that orbital filled, since r²SCAN would spread it out, and moves with the valence-band top from r²SCAN to HSE06. It isn't known whether the defect can turn positive, since no starting structure put a second hole into the first one's distortion.", "At a charge of −1, it has 6 O at 1.87 to 1.96 Å, where Ge had 6 O at 1.87 to 1.94 Å. At a charge of 0 the defect has the localised hole. 80% of its orbital is on one O. The O's bond to Ge, of 1.90 Å, lengthens by 0.14 Å, its bond to Al, of 1.95 Å, lengthens by 0.12 Å, and its bond to Sn, of 2.03 Å, lengthens by 0.13 Å.", "At a charge of +1 it or the atoms near it can rearrange, but the best such structure that was found didn't come out stable: it has 6 O at 1.77 to 1.99 Å, where Ge had 6 O at 1.87 to 1.94 Å, and lies 0.3 Å off the site, and one O atom has moved 0.8 Å off its site.", "These energies put the crystal 51 meV per atom above its competing phases of other formulas, so it is taken as level with them, which narrows the chemical potentials' range or fixes them.", "At a charge of 0 the defect can capture an electron from the conduction-band bottom, which frees 2.06 eV. The atoms then move, by 2.4 amu^½ Å in mass-weighted distance, and give 1.15 eV to phonons, so the emission peaks at 0.92 eV. Of that relaxation, 0.33 eV is the correction for the cell's size, mostly for the ions' polarisation beyond it. The motion and its forces are only those within the cell. By the forces that set off that motion, the phonons' mean energy is 57 meV, and so the Huang–Rhys factor is 20. That makes the band 0.60 eV wide at half its height in the cold, and 0.67 eV at 300 K. The two states' parabolas cross 0.18 eV up, which is the classical barrier to capture without light. Any error in HSE06's gap passes into these energies. Stiff modes rule the phonons' mean energy, so the Huang–Rhys factor is a lower bound. In our tests in GaN, this method's emission peaks were 0.15 to 0.9 eV too low.", "By this method a hole also traps itself in the perfect crystal, by 0.30 eV, so no more than the rest of its depth binds it to the defect.", "O₂ is taken as no richer than at 1000 K and 1 bar, and all else is at 0 K. With the Fermi level less than 0.48 eV below the conduction-band bottom its energy is below zero, so it would form until it had pushed the Fermi level back. No growth is in equilibrium with so unstable a crystal. Its own atoms' chemical potentials are on average 0.05 eV higher than those that are used, and one element's may be several times that, which would shift the formation energies, but not the levels.", "Only the nearest neighbours are listed, so longer bonds may be left out. HSE06 often makes so wide a gap too narrow, by a few tenths of an eV or, in the widest, by over 2 eV, so levels may lie further from one edge or both than is given, and one just inside the true gap may be missed. The edges' error also passes into the formation energies of charged states, and of those with a shallow or localised carrier.", "With two or more holes, this defect may have a lower structure than the search found, since two O atoms can then bond, and not every pair was tried. So the values that this is likeliest to change aren't given, and the others are for the structures that were found."]}, "run_times": {"this_property": ["Our DFT code, r²SCAN single point, 6 runs: from 4 s (6 atoms, 128 k-points) to 78 s (78 atoms, 1 k-point, spin-polarised) on 4 vCPUs (Intel Xeon), summing to 3.6 min.", "Our DFT code, HSE06 single point (6 atoms, 128 k-points): 8 s on 16 vCPUs (Intel Xeon).", "Our DFT code, r²SCAN single point with band energies, 2 runs (6 atoms, 432 k-points): 6 s (bands at 4 k-points) and 9 s (bands at 23 k-points) on 4 vCPUs (Intel Xeon).", "Our DFT code, r²SCAN DFPT Γ-point phonons, permittivity and Born charges with their ground state (6 atoms, 216 k-points, further k-points of its own for the field's response): 48 s on 4 vCPUs (Intel Xeon 6975P-C).", "pydefect, finite-size charge corrections, 12 runs: 1 to 3 s each on 4 vCPUs, summing to 24 s.", "Its runs, timed or not, include those on the perfect crystal, and any on an element, but not those behind its hull of competing phases."]}}